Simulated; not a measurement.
{"formula": "La2Pd5Pt", "space_group": "Pbam", "property": "orbital make-up of the electronic states", "method": {"name": "r²SCAN, with Löwdin's projections of the states", "program": "our DFT code", "known_error": "In our tests on 61 crystals, our DFT code and VASP agreed within 0.05 eV on a centre and 1 point on a share nine times in ten, but another choice of orbitals often changes a share by 10 to 60% of itself, and typically moves a centre by 0.1 eV, or by 0.3 for an early metal's d and 0.7 for a metal's p."}, "notes": ["Our DFT code projects the states on free atoms' orbitals, made orthogonal by Löwdin's method, and our own script averages over energy, so counts and shares are approximate.", "A shell's centre is the mean energy of the middle 80% of its filled states, over all its element's atoms, and its marks are the means around their 10% and 90% points. Its count includes its share of the bonds, so a formally empty shell has one too.", "Energies are from the Fermi level, and states are counted down to −12 eV, or −17 for La 5d. A shell may have gaps between its marks, so its centre is a mean and needn't be a level. Weight in a distant band can pull a mark far out, and the centre too.", "Densities of states are of both spins, and are converged to about 5%, except beside narrow peaks and in dips. Those at the Fermi level are averaged over about 0.1 eV, so beside a steep edge they take in its tail.", "The d shell of La is wide enough to take in part of the neighbours' states, so its weight in the filled states and at the Fermi level can be too high.", "The f shell of La is empty in the free atom, so its count is mixed in from other states, and its weight in the filled states and at the Fermi level depends much on the projection.", "These states are calculated without spin–orbit coupling, which would split Pt 5d."], "caution": "Some of these results are doubtful; see the notes after them.", "values": {"filled_shells": {"La 5d": {"electrons_per_atom": 2.2, "centre_eV": -3.05, "lower_mark_eV": -4.6, "upper_mark_eV": -0.8}, "La 4f": {"electrons_per_atom": 0.3, "centre_eV": -2.42, "lower_mark_eV": -3.9, "upper_mark_eV": -1.0}, "Pd 4d": {"electrons_per_atom": 9.3, "centre_eV": -2.64, "lower_mark_eV": -4.1, "upper_mark_eV": -1.2}, "Pt 5d": {"electrons_per_atom": 9.0, "centre_eV": -2.74, "lower_mark_eV": -4.2, "upper_mark_eV": -1.1}}, "states_at_the_fermi_level_per_eV_per_atom": 0.24, "mean_states_per_eV_per_atom_in_ranges_from_the_fermi_level": {"−1.5 to 0 eV": 0.79, "−0.3 to 0 eV": 0.26, "0 to 0.3 eV": 0.22, "0 to 1.5 eV": 0.14}, "shares_at_the_fermi_level_percent": {"La 5d": 33, "Pd 4d": 14, "Pt 5d": 4, "La 4f": 3, "the rest": 46}, "states_at_the_fermi_level_per_eV_per_atom_of_its_element": {"La 5d": 0.32, "La 4f": 0.028, "Pd 4d": 0.056, "Pt 5d": 0.08}}, "structure": {"cell": {"a": 5.947, "b": 11.901, "c": 4.2}, "sites": [["La", "4g", 0.2501, 0.3752, 0], ["Pd", "2b", 0, 0, 0.5], ["Pd", "4g", 0.2495, 0.6249, 0], ["Pd", "4h", 0.0002, 0.7492, 0.5], ["Pt", "2d", 0, 0.5, 0.5]], "relaxed_in": "r²SCAN", "starting_structure": "a calculated one from the Alexandria database"}, "ground_state": {"method": "r²SCAN", "program": "our DFT code", "energy_above_hull_meV_per_atom": 15, "magnetic_order": "none"}, "notes_on_the_results": {"notes": ["Within 1.5 eV of the Fermi level the density of states, per eV and atom and averaged over about 0.1 eV, is highest (1.47) at the lower end of that range. Within 1.5 eV of the Fermi level it is lowest (0.082) at +1.40 eV.", "The rest of the states lies in shells that aren't named, such as most elements' outer s, or in no orbital, as between the atoms. At the Fermi level it is so large that the named shells are a poor description. Most metals' empty p shells aren't projected on, so their neighbours' counts and shares take in part of that weight."]}, "run_times": {"this_property": ["Our DFT code, r²SCAN single point with density of states (16 atoms, 162 k-points, 1,056-point k-mesh for the density of states): 2.3 min on 16 vCPUs (Intel Xeon)."]}}